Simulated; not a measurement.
{"formula": "Ti3IrAl2C", "space_group": "Fd-3m", "property": "electric field gradients and quadrupole couplings", "method": {"name": "r²SCAN", "program": "dft", "known_error": "These runs use's own PAW data, which differ from the ground state's."}, "notes": ["The gradients are for atoms at rest. Vzz is the tensor's principal value of largest size. A coupling is the size of eQVzz/h, for the isotope's tabulated quadrupole moment Q (Stone, IAEA, INDC(NDS)-0833, 2021).", "Spin–orbit coupling is left out, which can move the gradients at and beside Ir. In our tests it moved some heavy elements' by next to nothing, and Bi's in Bi₂Se₃ by over half."], "caution": "Some of these results are doubtful; see the notes after them.", "values": {"sites": {"Ti": {"Vzz_1e21_V_per_m2": -4.5, "asymmetry": 0.59, "isotope": "49Ti", "quadrupole_coupling_size_MHz": 26.9, "highest_NQR_line_MHz": 5.55}, "Ir": {"Vzz_1e21_V_per_m2": 15.1, "asymmetry": 0.0, "Vzz_axis": "along ⟨111⟩", "isotope": "191Ir", "quadrupole_coupling_size_MHz": 297, "highest_NQR_line_MHz": 149}, "Al": {"Vzz_1e21_V_per_m2": 0.61, "asymmetry": 0.0, "isotope": "27Al", "quadrupole_coupling_size_MHz": 2.16, "highest_NQR_line_MHz": 0.648}, "C": {"Vzz_1e21_V_per_m2": -0.28, "asymmetry": 0.0}}}, "structure": {"origin_choice": 2, "cell": {"a": 11.563}, "sites": [["Ti", "48f", 0.4377, 0.125, 0.125], ["Ir", "16c", 0, 0, 0], ["Al", "32e", 0.21, 0.21, 0.21], ["C", "16d", 0.5, 0.5, 0.5]], "relaxed_in": "r²SCAN", "starting_structure": "a guess, made by putting other elements into another crystal's structure, and relaxing or resizing it with learned potentials"}, "ground_state": {"method": "r²SCAN", "program": "dft", "energy_above_hull_meV_per_atom": 0, "magnetic_order": "none"}, "notes_on_the_results": {"notes": ["Among the atoms of Ir, Vzz lies along 4 different directions.", "By Löwdin's projections in the DFT code, Ir's d orbitals hold 8.14 electrons, and dxy + dx²−y² − (dxz + dyz)/2 − dz² is −0.10, with z along the axis of Vzz. These counts move charge from anions to cations, so they compare only between sites with like neighbours, and to about 0.03 electron. A positive imbalance makes Vzz more positive, but uneven p orbitals, which aren't counted, often outweigh it.", "The gradient at Ir is less sure than the known error says.", "At Ti, Al and C, a coarser mesh of k-points may change the gradient by up to a quarter, or by 0.04 × 10²¹ V/m² where it is small.", "The remaining notes are on the crystal's structure and ground state.", "Spin–orbit coupling takes the ground state's density of states at the Fermi level from 0.57 to 0.69 per eV per atom."]}, "run_times": {"this_property": ["r²SCAN single point with electric field gradients (28 atoms, 7×7×7 k-mesh): 43 s on 4 vCPUs (Intel Xeon).", "r²SCAN single point with electric field gradients on a coarser k-mesh as a check (28 atoms, 5×5×5 k-mesh): 17 s on 4 vCPUs (Intel Xeon).", "r²SCAN single point (28 atoms, 6×6×6 k-mesh): 27 s on 4 vCPUs (Intel Xeon).", "Together these used 5.8 vCPU-minutes."]}}